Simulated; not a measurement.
{"material": "amorphous SiO₂/largely crystalline HfO₂ with an oxide layer of Sr, at 3.6×10¹⁴ cations/cm²", "family": "thinner and thicker dipole layers between amorphous silica and largely crystalline hafnia", "design": {"dopant": "Sr", "codopant": null, "share": 50, "cations": 4}, "added_cations_1e14_per_cm2": {"Sr": 3.63}, "method": "Learned potentials made this structure. NEP89 quenched the two films, and PET-MAD relaxed them, and then, with every mass set to 25 u, melted the middle of the stack at 5000 K, held it at 3200 K for 4.5 ps, cooled it to 1400 K in 9 ps and then to 100 K, and relaxed it. r²SCAN at 500 eV (PAW, Γ point, dipole correction) then relaxed it for up to 12 steps, towards 0.12 eV/Å. Atoms tagged 0 stayed where the potentials put them, and those tagged 2 moved as one body. The undoped stacks' and crystalline oxides' values were calculated beforehand in the DFT code, with the same PAW files. A threshold shift is the vacuum step of a blank, which is the same stack with a layer of HfO₂, less this stack's. The blank's layer has as many cations as this one. What HSE06 adds to the blank is taken from a blank with eight. No cell was tested for whether bonds still join the silica to the hafnia.", "check_against_measurements": "At this dose the method failed its check. With La, Al and Y, mean shifts from the blank were 0.165 V off, where predicting no shift gives 0.166, though the three came out in the measured order. From the stack with no layer, which wasn't the check's zero, they were 0.05 V off. The measured values were interpolated or scaled from other doses, and the other elements and quantities are unchecked at this one. Measured with Sr alone, in other stacks: the most negative of five caps of unknown dose (Kirsch et al., Applied Physics Letters, 2008), whose shifts were 0.25 to 0.6 V in size (Sivasubramani et al., VLSI Symposium 2007).", "limits": "There is no silicon channel, gate metal or fixed charge, and the layer was put at the interface by hand. The potentials have no explicit long-range electrostatics. PET-MAD's energies favour large dipoles more than r²SCAN's do, so it probably exaggerates differences between layers. The slab's free faces can set its gap. The melt's height is fixed by an assumed volume for each oxide, which the added thickness mostly repeats.", "note": "This is one small glass. Its step scatters from glass to glass by 0.6 to 1.2 V, depending on the layer, so only the mean of many is a prediction. A state's shares are as the DFT code divides it among the atoms, and another division would give other shares.", "zero_of_the_shifts": "The blank only adds HfO₂ to HfO₂, which should shift nothing, yet its vacuum step lies 0.21 ± 0.05 V from that of the stack with no layer, for an unknown cause. So the zero of these shifts is unsure by about that much, and those from the blank were mostly more negative than the measured ones.", "threshold_shift_of_all_cells_V": {"mean": -0.639, "standard_error": 0.076, "cells": 128, "mean_from_the_stack_with_no_layer": -0.425}, "r2SCAN": {"vacuum_step_hafnia_less_silica_eV": -0.238, "slab_gap_eV": 4.184, "highest_filled_state_shares": {"O": 0.95, "Si": 0.0, "Hf": 0.04, "Sr": 0.0}, "lowest_empty_state_shares": {"O": 0.6, "Si": 0.12, "Hf": 0.22, "Sr": 0.06}, "threshold_shift_V": -0.455, "largest_force_left_eV_per_angstrom": 0.112, "dopants": {"Sr": {"effective_coordination_number": 5.15, "oxygen_bond_angstrom": 2.52, "share_of_its_oxygens_on_Si": 0.24, "share_of_its_oxygens_on_Hf": 0.9}}, "Si_O_Si_bridges": 44, "oxygens_on_one_Si": 7, "O_O_bonds": 0}, "structure_from_the_learned_potentials": {"cell_angstrom": [10.5, 10.5, 28.0], "elements": "O Si O O Si O O O O O O O Si Si O O Si Si O O Si O O O O O O Si Si O Si Si O Si Si Si O Si O O O Si Si O O O O O Si Si O O Si Si O O O O O O Si O O O O Si O O O O Si O O O O Hf O O Hf O O O O O O O Hf O O O O O O Hf O O O O Hf O O O Hf Hf O O Hf Hf O O O O O O O O Hf O Hf O Hf Hf O Hf O Hf O Hf O Hf Hf O Hf O O Hf O Hf Hf O O Hf O Hf O O Sr O Sr Sr O Sr", "tags": "11101010001001110000010010011111101100010101111100010010000101001011001012222211221111222121212211221211112221111112122212222121211121212221121111111111", "positions_angstrom": [[2.552, 5.395, 10.256], [5.058, 6.411, 12.793], [10.105, 1.934, 11.171], [10.174, 3.996, 5.328], [6.704, 3.922, 12.523], [6.128, 1.006, 5.805], [5.412, 1.109, 10.383], [4.032, 7.667, 8.429], [0.287, 7.834, 7.643], [8.171, 8.088, 7.993], [3.496, 2.19, 16.672], [9.475, 1.37, 5.719], [5.433, 10.312, 6.7], [2.987, 4.014, 9.571], [0.68, 6.685, 11.758], [9.886, 8.45, 9.971], [9.619, 8.668, 8.393], [2.504, 10.096, 6.961], [2.319, 4.42, 5.706], [2.261, 8.677, 6.159], [0.765, 8.012, 6.099], [6.913, 6.902, 10.052], [1.303, 0.606, 6.588], [10.314, 9.224, 5.488], [8.632, 7.512, 11.999], [5.412, 8.695, 6.382], [7.575, 3.194, 5.629], [2.237, 6.594, 11.284], [5.573, 10.028, 11.117], [4.31, 3.393, 10.314], [7.219, 7.845, 11.312], [8.505, 2.004, 11.307], [10.171, 4.226, 9.955], [4.936, 7.294, 7.125], [4.448, 2.256, 11.426], [0.585, 3.294, 10.977], [6.409, 2.52, 7.932], [6.594, 1.3, 8.993], [6.242, 6.45, 7.572], [1.826, 2.933, 9.906], [8.523, 5.543, 8.551], [10.176, 8.003, 11.548], [10.264, 0.127, 6.372], [7.902, 1.426, 9.883], [0.952, 3.747, 12.441], [5.435, 6.322, 14.336], [5.693, 2.61, 12.432], [7.028, 9.404, 10.79], [9.132, 2.937, 6.036], [0.816, 5.0, 5.96], [6.099, 10.469, 8.182], [2.268, 7.938, 10.374], [6.217, 2.586, 6.306], [9.75, 4.507, 8.425], [5.807, 5.156, 12.038], [9.269, 3.171, 7.64], [0.504, 5.069, 7.558], [4.152, 6.164, 6.248], [0.719, 6.55, 5.395], [4.359, 9.307, 10.427], [3.755, 4.588, 6.479], [3.264, 1.855, 12.393], [2.544, 9.824, 8.553], [3.454, 4.271, 8.042], [5.926, 7.702, 12.276], [7.463, 6.754, 8.564], [4.291, 9.618, 16.947], [8.095, 1.184, 12.665], [3.888, 0.28, 6.559], [4.923, 3.544, 5.98], [3.282, 8.683, 9.422], [9.679, 10.195, 7.835], [1.649, 0.607, 18.233], [2.695, 2.482, 20.652], [10.469, 2.473, 20.847], [4.099, 7.723, 21.143], [2.727, 0.724, 22.604], [7.978, 0.725, 22.604], [6.375, 1.016, 13.874], [4.595, 1.29, 14.728], [10.463, 5.97, 20.852], [7.973, 4.224, 22.618], [0.02, 10.111, 16.103], [9.145, 4.326, 18.966], [6.616, 7.352, 18.453], [4.015, 4.042, 14.625], [9.346, 4.22, 21.143], [2.723, 4.222, 22.613], [0.288, 0.718, 22.662], [1.117, 3.197, 17.864], [2.686, 5.967, 20.655], [6.635, 4.588, 18.672], [7.936, 5.968, 20.657], [8.211, 6.025, 18.225], [7.945, 2.484, 20.657], [10.469, 9.468, 20.844], [6.668, 0.841, 18.28], [3.968, 7.672, 19.074], [1.436, 2.472, 22.235], [7.975, 7.721, 22.608], [1.499, 8.198, 17.94], [5.534, 7.728, 22.672], [5.71, 4.623, 15.626], [0.219, 1.435, 17.033], [1.077, 2.082, 15.225], [6.192, 2.872, 16.707], [4.099, 4.224, 21.142], [6.687, 2.476, 22.24], [5.215, 9.472, 20.851], [8.982, 2.531, 16.826], [9.234, 0.537, 18.856], [7.141, 3.872, 14.073], [9.285, 7.811, 18.983], [3.791, 4.271, 19.018], [7.484, 5.552, 16.346], [0.284, 7.721, 22.667], [2.991, 2.454, 14.505], [5.539, 0.724, 22.665], [9.351, 7.719, 21.14], [5.532, 4.224, 22.671], [7.778, 9.696, 18.601], [4.104, 0.726, 21.139], [2.723, 7.721, 22.61], [6.683, 5.973, 22.243], [5.22, 2.477, 20.85], [7.632, 2.788, 18.288], [5.212, 5.976, 20.856], [2.967, 9.459, 18.458], [2.693, 9.471, 20.654], [5.099, 5.972, 18.627], [10.198, 8.354, 17.12], [8.229, 8.872, 16.893], [1.435, 9.468, 22.235], [3.482, 6.582, 12.371], [7.945, 9.471, 20.655], [2.796, 2.443, 18.52], [0.281, 4.22, 22.669], [9.356, 0.72, 21.137], [6.685, 9.473, 22.237], [4.064, 0.787, 18.993], [6.634, 0.076, 15.52], [1.431, 5.968, 22.239], [10.005, 6.37, 16.828], [5.151, 0.962, 16.804], [0.161, 9.179, 12.454], [4.653, 5.875, 16.766], [9.399, 4.446, 15.242], [5.437, 10.314, 12.668], [6.036, 8.057, 15.968], [1.329, 5.642, 18.553], [7.911, 3.53, 11.51], [10.383, 0.51, 13.662]]}, "structure_after_r2SCAN": {"cell_angstrom": [10.5, 10.5, 28.0], "elements": "O Si O O Si O O O O O O O Si Si O O Si Si O O Si O O O O O O Si Si O Si Si O Si Si Si O Si O O O Si Si O O O O O Si Si O O Si Si O O O O O O Si O O O O Si O O O O Si O O O O Hf O O Hf O O O O O O O Hf O O O O O O Hf O O O O Hf O O O Hf Hf O O Hf Hf O O O O O O O O Hf O Hf O Hf Hf O Hf O Hf O Hf O Hf Hf O Hf O O Hf O Hf Hf O O Hf O Hf O O Sr O Sr Sr O Sr", "tags": "11101010001001110000010010011111101100010101111100010010000101001011001012222211221111222121212211221211112221111112122212222121211121212221121111111111", "positions_angstrom": [[2.455, 5.356, 10.215], [4.957, 6.543, 12.611], [10.051, 2.049, 11.19], [10.174, 3.996, 5.328], [6.56, 4.035, 12.373], [6.128, 1.006, 5.805], [5.379, 1.089, 10.303], [4.032, 7.667, 8.429], [0.287, 7.834, 7.643], [8.171, 8.088, 7.993], [3.12, 2.72, 16.308], [9.475, 1.37, 5.719], [5.433, 10.312, 6.7], [2.94, 3.998, 9.524], [0.589, 6.651, 11.677], [9.841, 8.468, 9.972], [9.619, 8.668, 8.393], [2.504, 10.096, 6.961], [2.319, 4.42, 5.706], [2.261, 8.677, 6.159], [0.765, 8.012, 6.099], [6.94, 6.937, 10.045], [1.303, 0.606, 6.588], [10.314, 9.224, 5.488], [8.57, 7.604, 12.018], [5.412, 8.695, 6.382], [7.575, 3.194, 5.629], [2.139, 6.601, 11.18], [5.542, 10.043, 11.182], [4.278, 3.392, 10.193], [7.195, 7.945, 11.257], [8.433, 2.149, 11.308], [10.202, 4.267, 9.962], [4.936, 7.294, 7.125], [4.4, 2.214, 11.256], [0.638, 3.281, 10.91], [6.409, 2.52, 7.932], [6.594, 1.3, 8.993], [6.242, 6.45, 7.572], [1.78, 2.889, 9.767], [8.523, 5.543, 8.551], [10.132, 8.011, 11.539], [10.264, 0.127, 6.372], [7.884, 1.515, 9.889], [1.241, 3.644, 12.341], [5.356, 6.556, 14.134], [5.613, 2.709, 12.209], [7.008, 9.492, 10.728], [9.132, 2.937, 6.036], [0.816, 5.0, 5.96], [6.099, 10.469, 8.182], [2.174, 7.921, 10.252], [6.217, 2.586, 6.306], [9.75, 4.507, 8.425], [5.721, 5.298, 11.87], [9.269, 3.171, 7.64], [0.504, 5.069, 7.558], [4.152, 6.164, 6.248], [0.719, 6.55, 5.395], [4.293, 9.335, 10.493], [3.755, 4.588, 6.479], [3.183, 1.768, 12.134], [2.544, 9.824, 8.553], [3.454, 4.271, 8.042], [5.815, 7.859, 12.105], [7.463, 6.754, 8.564], [3.784, 10.043, 16.57], [8.024, 1.371, 12.666], [3.888, 0.28, 6.559], [4.923, 3.544, 5.98], [3.28, 8.692, 9.428], [9.679, 10.195, 7.835], [1.222, 1.072, 17.889], [2.252, 2.949, 20.267], [10.026, 2.94, 20.462], [3.656, 8.19, 20.757], [2.284, 1.192, 22.218], [7.536, 1.192, 22.219], [6.239, 1.42, 13.921], [4.363, 1.705, 14.485], [10.02, 6.437, 20.466], [7.53, 4.691, 22.233], [-0.404, 10.487, 15.754], [8.705, 4.757, 18.597], [6.154, 7.767, 18.051], [3.783, 4.369, 14.144], [8.903, 4.687, 20.758], [2.28, 4.689, 22.228], [-0.155, 1.185, 22.277], [0.665, 3.664, 17.419], [2.243, 6.434, 20.27], [6.161, 5.028, 18.347], [7.493, 6.435, 20.272], [7.759, 6.457, 17.892], [7.502, 2.951, 20.272], [10.026, 9.935, 20.458], [6.234, 1.285, 18.114], [3.523, 8.128, 18.687], [0.994, 2.94, 21.85], [7.532, 8.188, 22.223], [1.052, 8.621, 17.599], [5.091, 8.195, 22.287], [5.309, 4.912, 15.423], [-0.196, 1.814, 16.668], [0.782, 2.375, 14.902], [5.806, 3.207, 16.471], [3.656, 4.691, 20.757], [6.244, 2.943, 21.854], [4.772, 9.94, 20.466], [8.551, 2.869, 16.518], [8.851, 0.936, 18.455], [6.857, 3.891, 13.952], [8.85, 8.256, 18.62], [3.317, 4.734, 18.641], [7.121, 5.81, 16.064], [-0.159, 8.188, 22.282], [2.679, 2.817, 14.052], [5.096, 1.191, 22.28], [8.908, 8.186, 20.754], [5.089, 4.691, 22.286], [7.38, 10.144, 18.199], [3.662, 1.193, 20.754], [2.28, 8.188, 22.225], [6.24, 6.44, 21.858], [4.777, 2.944, 20.464], [7.22, 3.211, 17.998], [4.769, 6.443, 20.471], [2.496, 9.885, 18.094], [2.25, 9.938, 20.269], [4.642, 6.417, 18.268], [9.756, 8.727, 16.753], [7.806, 9.159, 16.525], [0.992, 9.935, 21.85], [3.387, 6.691, 12.231], [7.502, 9.938, 20.27], [2.331, 2.931, 18.119], [-0.162, 4.687, 22.284], [8.913, 1.187, 20.752], [6.242, 9.94, 21.852], [3.624, 1.262, 18.59], [6.289, 0.453, 15.558], [0.988, 6.435, 21.854], [9.608, 6.754, 16.505], [4.687, 1.384, 16.626], [0.213, 9.134, 12.442], [4.191, 6.227, 16.404], [9.097, 4.766, 15.123], [5.514, 10.487, 12.699], [5.568, 8.487, 15.627], [0.94, 6.104, 18.178], [7.86, 3.689, 11.448], [10.366, 0.628, 13.416]]}, "run_times": ["melt and quench of 2 cells with the learned potential PET-MAD, 64 runs (152 atoms): 2,214 to 6,472 s each on 4 vCPUs (AMD EPYC, Intel Xeon).", "r²SCAN relaxation, 128 runs (152 atoms): 79 to 532 s each on 16 vCPUs (AMD EPYC, Intel Xeon).", "HSE06 single point, 4 runs (152 atoms): 392 to 471 s each on 16 vCPUs (AMD EPYC)."]}